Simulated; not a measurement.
{"formula": "CrV2O7", "space_group": "Pa-3", "property": "effective masses", "method": {"name": "r²SCAN+U without spin–orbit coupling or phonons, as the bare bands' conductivity masses, averaged over each edge's carriers at 300 K", "program": "The DFT code and BoltzTraP2 26.3.1"}, "notes": ["The distance to the next band is the least at one k-point, among the states within 0.1 eV of the edge.", "A density-of-states mass is that of one band with both spins which would hold as many carriers.", "The moments are held in their order, which a real crystal may have lost at 300 K. Another order, even of nearly the same energy, can halve or double a heavy mass.", "These masses can depend strongly on the U, and with the same U two codes differed by a quarter in one of our tests. Real carriers in such a crystal may hop as small polarons, which are left out.", "Coordinates of k are in the reciprocal axes of the conventional cell.", "The remaining notes are on the crystal's structure and ground state.", "r²SCAN+U can choose the wrong magnetic order, or give one to a crystal that really has none."], "caution": "Some of these results are doubtful; see the notes after them.", "structure": {"cell": {"a": 8.408}, "sites": [["Cr", "4a", 0, 0, 0], ["V", "8c", 0.3786, 0.3786, 0.3786], ["O", "4b", 0.5, 0.5, 0.5], ["O", "24d", 0.0647, 0.6872, 0.396]], "relaxed_in": "r²SCAN+U (U = 1 eV on Cr and 1 eV on V)", "starting_structure": "a calculated one from the Materials Project"}, "values": {"electron_mass_mₑ": 2.5, "electron_density_of_states_mass_mₑ": 3.9, "effective_density_of_conduction_states_at_300_K_per_cm3": 1.9e+20, "conduction_bottom_at": "near k = (0.43, 0, 0)", "distance_to_the_next_conduction_band_of_its_spin_eV": 0.0, "distance_to_the_conduction_bottom_of_the_other_spin_eV": 1.27, "hole_mass_mₑ": 5.2, "hole_density_of_states_mass_mₑ": 13, "effective_density_of_valence_states_at_300_K_per_cm3": 1.2e+21, "valence_top_at": "R", "distance_to_the_next_valence_band_of_its_spin_eV": 0.0, "distance_to_the_valence_top_of_the_other_spin_eV": 0.62}, "ground_state": {"method": "r²SCAN+U", "program": "dft", "energy_above_hull_meV_per_atom": 62, "magnetic_order": "ferromagnetic"}, "notes_on_the_results": {"notes": ["Four bands of one spin meet at the valence top, to within 5 meV.", "The gap of these bands, 0.47 eV, is well under HSE06's, 1.94, but HSE06 can overstate the gaps of such compounds, so either may be the nearer.", "The real crystal may be a metal, without these band edges.", "The remaining notes are on the crystal's structure and ground state.", "In our tests on oxides of tetravalent or pentavalent Cr, so narrow a gap in r²SCAN with a U was typically a quarter of HSE06's. So it may be several times too narrow, though the only one that we could set against measurement was too wide."], "on_the_method": {"known_error": "We have no test on magnets or on bands as narrow as its holes', whose masses depend strongly on the functional and the U, and whose real carriers often hop as small polarons."}}, "run_times": {"this_property": ["r²SCAN+U single point with band energies, 9 runs (40 atoms, 128 k-points, spin-polarised): from 23 s (bands at 11 k-points) to 2.4 min (bands at 160 k-points) on 16 vCPUs (AMD EPYC), summing to 16 min.", "BoltzTraP2, band interpolation and Boltzmann transport (40 atoms, 12 bands, 541 irreducible k-points): 10 s on 4 vCPUs (AMD EPYC).", "Together these used 4.3 vCPU-hours."]}}